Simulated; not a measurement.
{"formula": "ZrMnAl2", "space_group": "Cmcm", "property": "relaxed structure and formation energy", "method": {"name": "r²SCAN", "program": "dft", "known_error": "On magnetic metals in our tests, it missed measured formation enthalpies by 0.08 eV per atom and volumes by 2% on average. Its competing phases and elements may have used any of our builds. Put on one zero, their energies agreed within 0.13 meV per atom in nine of ten, but about one magnetic run in fifty ended in another state."}, "notes": ["A learned potential took the relaxation's first steps, and DFT finished it. No distortion of lower symmetry was looked for, except any that an order of spins or orbitals brings, so the crystal may be unstable against one.", "The hull is built from a list of measured and predicted phases of these elements, in the same method. Most of those were relaxed by a learned potential and then loosely by DFT, which in a few left the potential's cell as it was.", "In our tests the cohesive energies of 22 transition metals missed by 0.4 eV per atom on average, and a compound carries its elements' errors in proportion.", "The states at the Fermi level are averaged over about 0.1 eV.", "The formation energy is relative to ω-Zr (lower in r²SCAN than its usual form), antiferromagnetic δ-Mn (lower in r²SCAN than its usual form) and fcc Al.", "Our list of phases has no other structure of this formula, so none was compared.", "r²SCAN can give a metal moments that are too large, or that the real one lacks, and can choose the wrong order."], "values": {"formation_energy_eV_per_atom": -0.419, "energy_above_hull_meV_per_atom": 70, "cohesive_energy_eV_per_atom": 4.44, "band_gap_eV": 0.0, "states_at_fermi_level_per_eV_per_atom": 0.28, "unenhanced_sommerfeld_coefficient_mJ_per_K2_per_mol_of_atoms": 0.66, "density_g_per_cm3": 4.89, "volume_Å3_per_atom": 16.97, "magnetic_order": "ferromagnetic", "kind_of_order_is_decided_in_this_method": true, "net_moment_μB_per_formula_unit": 2.85, "dimensions_of_bonding": 3, "is_polar": false, "nearest_neighbours_Å": {"Mn–Al": 2.54, "Zr–Mn": 2.81}, "neighbours": {"Zr": "3 Mn (1 at 2.81 and 2 at 2.99 Å), 10 Al (4 at 2.94, 2 at 3.18 and 4 at 3.19 Å) and 2 Zr at 3.60 Å [2 more Mn at 3.54 Å]", "Mn": "6 Al (2 at 2.54 and 4 at 2.58 Å) and 3 Zr (1 at 2.81 and 2 at 2.99 Å)", "Al": "3 Mn (1 at 2.54 and 2 at 2.58 Å), 2 Al at 2.59 and 2.68 Å and 5 Zr (2 at 2.94, 1 at 3.18 and 2 at 3.19 Å)"}, "shortest_distances_of_other_pairs_Å": {"Mn–Mn": 3.98}, "lowest_mixture_of_other_formulas": [{"formula": "Zr2MnAl3", "space_group": "P6_3/mmc", "share_of_atoms": 0.75, "formation_energy_eV_per_atom": -0.544, "structure_is_from": "OQMD"}, {"formula": "MnAl", "space_group": "P4/mmm", "share_of_atoms": 0.25, "formation_energy_eV_per_atom": -0.324, "structure_is_from": "the Materials Project"}], "energy_above_that_mixture_meV_per_atom": 70}, "structure": {"cell": {"a": 4.182, "b": 9.891, "c": 6.565}, "sites": [["Zr", "4c", 0, 0.0752, 0.25], ["Mn", "4c", 0, 0.7915, 0.25], ["Al", "8f", 0, 0.3691, 0.0528]], "relaxed_in": "r²SCAN", "before_relaxation": {"source": "a calculated one from the Alexandria database", "space_group": "Cmcm", "cell": {"a": 4.166, "b": 9.859, "c": 6.563}, "sites": [["Zr", "4c", 0, 0.0749, 0.25], ["Mn", "4c", 0, 0.7914, 0.25], ["Al", "8f", 0, 0.3672, 0.0523]]}}, "notes_on_the_results": {"notes": ["Its electrons could fill whole bands, but these overlap the next by at least 1.14 eV."]}, "run_times": {"relaxation_and_ground_state": ["The learned potential PET-OMat, first guess at the structure, which DFT may not use (8 atoms): 12 s on 4 vCPUs (AMD EPYC).", "r²SCAN single point, 6 runs (8 atoms, spin-polarised): from 19 s to 39 s (both of those: 320 k-points, light settings) on 4 vCPUs (Intel Xeon), summing to 2.7 min.", "r²SCAN single point, 11 runs (spin-polarised): from 8 s (16 atoms, 160 k-points, light settings) to 49 s (32 atoms, 96 k-points, light settings) on 16 vCPUs, summing to 3.1 min.", "r²SCAN relaxation, 2 runs (spin-polarised, 6 steps): 15 s (8 atoms, 300 k-points) and 17 s (16 atoms, 144 k-points) on 16 vCPUs (Intel Xeon).", "r²SCAN single point with band energies (8 atoms, 750 k-points, bands at 286 k-points, spin-polarised): 16 s on 16 vCPUs (Intel Xeon).", "Together these used 74 vCPU-minutes."]}}